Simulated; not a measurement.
{"formula": "MgCdTe2", "space_group": "R3m", "property": "point defect", "of": {"defect": "Li on Mg's site"}, "method": {"name": "DD-RSH-CAM supercell at one k-point, with the atoms held where r²SCAN+rVV10 left them after a search in PBEsol, and corrected for its size", "program": "VASP 6.6.1, with our DFT code for the band gap and the permittivities, and pydefect 0.10.1 for the correction", "known_error": "Four deep acceptors' levels were 0.4 to 1.2 eV deeper than measured."}, "notes": ["Charges from +1 to −1 were calculated, in a supercell of 48 atoms whose images lie 12.1 Å apart. There, at one mean-value k-point, away from Γ, VASP relaxed eight defect structures with PBEsol, and then, with r²SCAN+rVV10, the best at each charge that the defect held. A relaxation stops, often at its first step in the second functional, once it is predicted to gain under 4 meV more in the first or 8 meV in the second, and that gain is counted. One that runs out of steps may have up to 50 meV left. The size correction (after Kumagai and Oba) uses a static permittivity of 8.6 to 8.7 by axis.", "This Li has no valence electron left to give once the defect's charge is −1, so at +1 the further holes are on the host's atoms, some of which may have formed a new bond. Only the nearest neighbours are listed, so longer bonds may be left out.", "The remaining notes are on the crystal's structure and ground state.", "The gap in r²SCAN+rVV10 is typically 20 to 30% too narrow, by our tests.", "With spin–orbit coupling a gap in r²SCAN+rVV10 is usually too narrow, so it needn't be nearer the real one than the gap without."], "caution": "Some of these results are doubtful; see the notes after them.", "structure": {"cell": {"a": 4.585, "c": 22.399}, "sites": [["Mg", "3a", 0, 0, 0], ["Cd", "3a", 0, 0, 0.4986], ["Te", "3a", 0, 0, 0.3725], ["Te", "3a", 0, 0, 0.8755]], "relaxed_in": "r²SCAN+rVV10", "starting_structure": "a calculated one from the Alexandria database"}, "values": {"host_band_gap_eV": 2.77, "stable_charges": [1, -1], "further_charges_may_be_stable": true, "transition_levels": [{"charges": "+1/-1", "above_valence_band_eV": 0.19, "below_conduction_band_eV": 2.58}]}, "ground_state": {"method": "r²SCAN+rVV10", "program": "our DFT code", "energy_above_hull_meV_per_atom": 2, "magnetic_order": "none"}, "notes_on_the_results": {"notes": ["VASP then ran DD-RSH-CAM on three of the defect's structures and on the perfect cell, with the atoms held. Those are the states that were stable in r²SCAN or might become so, and the hybrid hasn't tested any other charge. The valence-band top is the perfect cell's highest level, moved by r²SCAN's step from its k-point to the true top, and the gap of 2.8 eV is DD-RSH-CAM's by our DFT code. These values leave out spin–orbit coupling, which narrows the ground state's gap by 0.26 eV. DD-RSH-CAM's share of exact exchange falls from 100% at short range to 16% at long range, which is the inverse of the crystal's electronic permittivity, and is half way between at 0.4 Å.", "As the Fermi level rises through the gap, the defect's charge goes from +1 to −1. (+1/−1) lies 0.19 eV above the valence-band top and 2.58 eV below the conduction-band bottom. It takes more than one electron at once, but there the charge 0 lies 0.08 eV higher by a hydrogen-like estimate, so near that a negative U isn't shown.", "Counting from the valence-band top, the study from r²SCAN+rVV10's energies, in HSE06's gap of 2.2 eV, has (0/−1) shallow, about 0.11 eV from the valence-band top by a hydrogen-like model.", "At a charge of −1, it has 4 Te at 2.73 Å, where Mg had 4 Te at 2.79 Å. At a charge of +1, it has 4 Te at 2.60 to 2.80 Å, where Mg had 4 Te at 2.79 Å, and lies 0.5 Å off the site, and 2 Te atoms have moved 0.9 Å off their sites.", "In DD-RSH-CAM some of the charge is in a band at a charge of 0, so that state is left out.", "These further numbers aren't settled. A state at a charge of 0 isn't counted, since some of the charge is in a band. If it is counted, then by DD-RSH-CAM's own states, at +1, 0 and −1, (0/−1) lies 0.39 eV above the valence-band top. The energy of so spread a hole depends on the cell. At its one k-point, the perfect crystal's highest filled level lies 0.11 eV below the valence-band top, and the hole gains up to 0.25 eV by exchange with itself.", "A charge of 0 came out stable in r²SCAN, and here its energy is only an estimate, so the level that skips it may be false."]}, "run_times": {"this_property": ["Our DFT code, r²SCAN DFPT permittivity and Born charges with their ground state (4 atoms, 108 k-points, 500-point k-mesh for the density and further k-points of its own for the field's response): 60 s on 4 vCPUs (AMD EPYC).", "Our DFT code, RPA@r²SCAN dielectric matrix at one q-point with its ground state (4 atoms, 4 k-points, 1,220 empty bands, 150 eV screening cutoff): 10 s on 16 vCPUs (AMD EPYC).", "Our DFT code, DD-RSH-CAM single point (4 atoms, 64 k-points): 24 s on 16 vCPUs (AMD EPYC).", "Our DFT code, r²SCAN single point, 2 runs (4 atoms): 4 s (64 k-points) and 8 s (256 k-points) on 4 vCPUs (AMD EPYC).", "Our DFT code, r²SCAN single point with band energies, 3 runs (4 atoms): from 4 s (196 k-points, bands at 4 k-points) to 11 s (64 k-points, bands at 68 k-points) on 4 vCPUs (AMD EPYC), summing to 20 s.", "Our DFT code, HSE06 single point (4 atoms, 64 k-points): 15 s on 16 vCPUs (AMD EPYC).", "Our DFT code, r²SCAN DFPT Γ-point phonons, permittivity and Born charges with their ground state (4 atoms, 108 k-points, 500-point k-mesh for the density and further k-points of its own for the field's response): 48 s on 4 vCPUs (AMD EPYC).", "pydefect, finite-size charge corrections, 9 runs: 2 s each on 4 vCPUs, summing to 18 s.", "Its runs, timed or not, include those on the perfect crystal, and the semilocal search for the defect's structures."]}}